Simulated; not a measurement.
{"formula": "LaCuTeS", "space_group": "R-3m", "property": "band gap under pressure", "method": {"name": "r²SCAN+rVV10, from cells of slightly less and more volume with the shape and atoms relaxed, at 0 K", "program": "dft", "known_error": "In our tests of r²SCAN on nine mostly stiff crystals without moments, the gap's dE/d ln V was on average 1.0 eV from the measured one and its dE/dP 7 meV per GPa, though a soft crystal's error per GPa can be many times that."}, "notes": ["The slopes leave out spin–orbit coupling, which can change them.", "The remaining notes are on the crystal's structure and ground state.", "r²SCAN+rVV10 puts Cu's and Ag's filled d levels too high, so such a compound's gap is typically 0.6 to 1.1 eV too narrow, and can close.", "With spin–orbit coupling a gap in r²SCAN+rVV10 is usually too narrow, so it needn't be nearer the real one than the gap without."], "caution": "Some of these results are doubtful; see the notes after them.", "values": {"gap_slope_with_pressure_meV_per_GPa": 2.3, "gap_slope_with_log_volume_eV": -0.15, "least_direct_gap_slope_with_log_volume_eV": -0.22, "hydrostatic_bulk_modulus_GPa": 63.0}, "structure": {"cell": {"a": 4.542, "c": 34.372}, "sites": [["La", "6c", 0, 0, 0.1103], ["Cu", "6c", 0, 0, 0.302], ["Te", "6c", 0, 0, 0.3807], ["S", "6c", 0, 0, 0.1968]], "relaxed_in": "r²SCAN+rVV10", "starting_structure": "a calculated one from the Alexandria database"}, "ground_state": {"method": "r²SCAN+rVV10", "program": "dft", "energy_above_hull_meV_per_atom": 112, "band_gap_eV": 0.96, "band_gap_with_spin_orbit_eV": 0.84, "magnetic_order": "none"}, "notes_on_the_results": {"notes": ["With 2% less and more volume (steps of 0.02 in ln V), and the shape and atoms relaxed, the pressure changes by +1.31 and −1.21 GPa, which is a bulk modulus of 63.0 GPa. Each 1% of volume changes a by 0.31% and c by 0.39%.", "The r²SCAN+rVV10 gap changes by +4 meV when squeezed and by −2 meV when stretched, so dE/d ln V is −0.15 eV and dE/dP is 2.3 meV per GPa.", "The least direct gap changes by +5 meV when squeezed and by −4 meV when stretched, so its dE/d ln V is −0.22 eV and its dE/dP is 3.5 meV per GPa.", "Its elastic constants didn't settle whether the structure is mechanically stable, and these results are for it with its symmetry kept.", "A slope of under 1 eV in the volume is within the method's error, so even its sign is unsure.", "The remaining notes are on the crystal's structure and ground state.", "The crystal lies 112 meV per atom above another structure of this formula, a measured one (COD 4322569) in space group P2_1/c."]}, "run_times": {"this_property": ["r²SCAN+rVV10 relaxation in a fixed cell, 5 runs (8 atoms, 242 k-points): from 9 s (1 step) to 23 s (6 steps) on 16 vCPUs (Intel Xeon), summing to 73 s.", "r²SCAN+rVV10 single point with band energies, 3 runs (8 atoms, 121 k-points, bands at 26 k-points): 16 s each on 4 vCPUs (Intel Xeon), summing to 48 s.", "Together these used 23 vCPU-minutes."]}}